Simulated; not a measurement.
{"formula": "Na3In2RhO6", "space_group": "C2/m", "property": "orbital make-up of the electronic states", "method": {"name": "r²SCAN, with Löwdin's projections of the states", "program": "our DFT code", "known_error": "In our tests on 61 crystals, our DFT code and VASP agreed within 0.05 eV on a centre and 1 point on a share nine times in ten, but another choice of orbitals often changes a share by 10 to 60% of itself, and typically moves a centre by 0.1 eV, or by 0.3 for an early metal's d and 0.7 for a metal's p."}, "notes": ["Our DFT code projects the states on free atoms' orbitals, made orthogonal by Löwdin's method, and our own script averages over energy, so counts and shares are approximate.", "A shell's centre is the mean energy of the middle 80% of its filled states, over all its element's atoms, and its marks are the means around their 10% and 90% points. Its count includes its share of the bonds, so a formally empty shell has one too.", "What a shell has below the lowest energy that is counted, as in the 2s bands of N, O and F, is left out, so its count can be short.", "Energies are from the valence-band top, and states are counted down to −12 eV, or −17 for In 5s. A shell may have gaps between its marks, so its centre is a mean and needn't be a level. Weight in a distant band can pull a mark far out, and the centre too.", "The shares of the highest filled and the lowest empty state are means over any states that are degenerate with them. Those within 0.3 eV can differ, since a flatter band nearby can outweigh that state.", "These states are calculated without spin–orbit coupling, which would split In 5p.", "The remaining notes are on the crystal's structure and ground state.", "The gap of an oxide of Zn, Cd, In or tetravalent Sn in r²SCAN is often half the real one."], "caution": "Some of these results are doubtful; see the notes after them.", "values": {"filled_shells": {"In 5s": {"electrons_per_atom": 0.6, "centre_eV": -5.65, "lower_mark_eV": -6.4, "upper_mark_eV": -1.9}, "In 5p": {"electrons_per_atom": 0.7, "centre_eV": -4.3, "lower_mark_eV": -5.4, "upper_mark_eV": -2.3}, "Rh 4d": {"electrons_per_atom": 7.4, "centre_eV": -1.84, "lower_mark_eV": -5.2, "upper_mark_eV": -0.1}, "O 2p": {"electrons_per_atom": 5.0, "centre_eV": -3.26, "lower_mark_eV": -5.4, "upper_mark_eV": -1.6}}, "shares_within_0.3_eV_of_the_valence_band_top_percent": {"Rh 4d": 68, "O 2p": 29, "In 5p": 1, "the rest": 2}, "shares_within_0.3_eV_of_the_conduction_band_bottom_percent": {"In 5s": 17, "O 2p": 15, "Rh 4d": 3, "In 5p": 1, "the rest": 64}, "shares_of_the_highest_filled_state_percent": {"Rh 4d": 64, "O 2p": 35, "In 5p": 1, "the rest": 1}, "shares_of_the_lowest_empty_state_percent": {"In 5s": 16, "O 2p": 12, "Rh 4d": 3, "the rest": 69}}, "structure": {"cell": {"a": 5.533, "b": 9.577, "c": 5.661, "beta": 108.91}, "sites": [["Na", "2a", 0, 0, 0], ["Na", "4g", 0, 0.3387, 0], ["In", "4h", 0, 0.167, 0.5], ["Rh", "2d", 0, 0.5, 0.5], ["O", "4i", 0.2493, 0, 0.7086], ["O", "8j", 0.2298, 0.3402, 0.7113]], "relaxed_in": "r²SCAN", "starting_structure": "a calculated one from the Alexandria database"}, "ground_state": {"method": "r²SCAN", "program": "our DFT code", "energy_above_hull_meV_per_atom": 9, "magnetic_order": "none"}, "notes_on_the_results": {"notes": ["The rest of the states lies in shells that aren't named, such as most elements' outer s, or in no orbital, as between the atoms. At the conduction-band bottom it is so large that the named shells are a poor description. Most metals' empty p shells aren't projected on, so their neighbours' counts and shares take in part of that weight."]}, "run_times": {"this_property": ["Our DFT code, r²SCAN single point with density of states (12 atoms, 180 k-points, 1,584-point k-mesh for the density of states): 14 s on 16 vCPUs (AMD EPYC)."]}}